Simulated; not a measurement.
{"material": "Hf0.5Zr0.5O2 with Te on 3.12% of the cation sites, stress-free", "wanted": "its permittivity, stiffness and piezoelectric constants", "series": ["Hf0.5Zr0.5O2 with 1 X on cation sites, in a cell of 32 formula units, stress-free: the element X changes", "Fluorite oxides with 1 Te on cation sites, in a cell of 32 formula units, stress-free: the host changes", "Hf0.5Zr0.5O2 with n Te on cation sites, in a cell of 32 formula units, stress-free: the number n changes"], "method": "Plane-wave PAW DFT in our DFT code, at 0 K, in a neutral periodic cell of 32 formula units, Zr16Hf15TeO64, with a smooth cutoff centred at 570 eV (510 in HSE06). Structures were searched with the learned potential PET-MAD, and relaxed on the forces of r²SCAN+rVV10. The cations are in one fixed quasi-random arrangement. The search for the tetragonal phase leans against forms in which Hf and Zr lose their eighth bond, so such a form can lie lower. The cell's edges are relaxed and its angles held, but for the monoclinic one. Values in r²SCAN, PBEsol, LDA and HSE06 are each relaxed again in that functional, on its own lattice. Gaps are between the last filled and the first empty level on four k-points that include Γ, after a search for lower electronic states. Optical permittivities and Born charges are by perturbation theory, on k-points that our DFT code refines. The ions' harmonic response, the stiffness and the Berry phases are by finite differences on the k-point (¼, ¼, ¼), and in HSE06 on those four points.", "definitions": "Permittivities are relative and at fixed strain, stiffnesses are at fixed field, and piezoelectric constants are the proper ones. All are those of one domain, with no part from moving walls, hopping defects or a change of phase. Axes 1, 2 and 3 are x, y and z, which lie along or near each cell's a, b and c. In the polar phase a is the long axis, and c points along the polarisation as counted from the fluorite structure. The tetragonal phase has a cell like the fluorite's, and its fourfold axis is that of its largest shift, which is usually a. d33f is along c, with the plane across it clamped. A mean is a third of the trace. The effective polar frequency is that at which one vibration with all the Born charges' strength would give the ions' part of the permittivity. The shifts are means along axis 3, for a field or a strain along it, and linearity is tested only there. Coordinations are Hoppe's effective ones.", "known_errors": ["Mean errors of r²SCAN+rVV10 against measurements at room temperature, with marks that were set beforehand: monoclinic and polar fluorites' static permittivity, 17% on 4 values (mark 25%); bulk yttria-stabilised zirconia's static permittivity, 21% on 4 values (mark 20%) and 44% on 1 change with doping, which misses; doped tetragonal and cubic films' static permittivity, 41% on 6 values (mark 25%), which misses; yttria-stabilised zirconia's optical permittivity, 9% on 1 value (mark 10%).", "For HfO2 and its alloys alone, the sizes were off by these amounts: static permittivity −31 to +145% (8 values).", "For ZrO2 and its alloys alone, the sizes were off by these amounts: static permittivity −11 to +27% (6 values); optical permittivity +9% (1 value).", "Laboratories differ by up to about half on these permittivities. Stiffnesses, piezoelectric constants, strained films and uncompensated vacancies weren't checked against measurements.", "Against denser k-meshes, in one or two doped cells, the semilocal permittivities, stiffnesses and e33 moved by 0.2% at most, and the shears' e by under 2%, but the one k-point splits tetragonal HfO2's two equal principal values by up to 6%.", "In 16 polar cells VASP, along our DFT code's patterns of shifts, differed on average by 2.9% in the ions' part of ε33, 3.7% in e33 and 0.6% in C33.", "In 3 doped hafnias, the standard deviation between two or three quasi-random arrangements was 0 to 2% in the monoclinic phase's mean static permittivity, 1 to 5% in the polar one's, 18 to 39% in the tetragonal one's and 7 to 43% in e33.", "In 5 doped zirconias, the standard deviation between two or three quasi-random arrangements was 0 to 1% in the monoclinic phase's mean static permittivity, 1 to 10% in the polar one's, 2 to 7% in the tetragonal one's and 3 to 32% in e33."], "doubts": ["Some of these results are doubtful; see the notes after them."], "phases": {"polar orthorhombic (Pca2₁)": {"mean_static_permittivity": {"r²SCAN+rVV10": 23.7, "r²SCAN": 24.4, "PBEsol": 25.1, "LDA": 23.6, "HSE06": 23.3}, "static_permittivity_11_22_33": {"r²SCAN+rVV10": [21.4, 25.6, 24.0], "r²SCAN": [21.9, 26.5, 24.8], "PBEsol": [22.6, 27.7, 25.0], "LDA": [21.4, 26.0, 23.4], "HSE06": [20.8, 25.3, 23.9]}, "mean_optical_permittivity": {"r²SCAN+rVV10": 4.98, "r²SCAN": 4.95, "PBEsol": 5.43, "LDA": 5.43, "HSE06": 4.62}, "e33_C_per_m2": {"r²SCAN+rVV10": -1.33, "r²SCAN": -1.2, "PBEsol": -1.29, "LDA": -1.46, "HSE06": -1.17}, "e31_C_per_m2": {"r²SCAN+rVV10": -1.6, "r²SCAN": -1.85, "PBEsol": -1.56, "LDA": -1.27, "HSE06": -1.89}, "e32_C_per_m2": {"r²SCAN+rVV10": -1.51, "r²SCAN": -1.51, "PBEsol": -1.5, "LDA": -1.45, "HSE06": -1.45}, "e15_C_per_m2": {"r²SCAN+rVV10": -0.25, "r²SCAN": -0.31, "PBEsol": -0.27, "LDA": -0.2, "HSE06": -0.32}, "e24_C_per_m2": {"r²SCAN+rVV10": 0.67, "r²SCAN": 0.67, "PBEsol": 0.69, "LDA": 0.7, "HSE06": 0.57}, "d33_pm_per_V": {"r²SCAN+rVV10": -2.0, "r²SCAN": -1.4, "PBEsol": -1.9, "LDA": -2.6, "HSE06": -1.3}, "d31_pm_per_V": {"r²SCAN+rVV10": -2.7, "r²SCAN": -3.9, "PBEsol": -2.7, "LDA": -1.4, "HSE06": -4.3}, "d32_pm_per_V": {"r²SCAN+rVV10": -2.2, "r²SCAN": -2.0, "PBEsol": -2.2, "LDA": -2.2, "HSE06": -1.7}, "d15_pm_per_V": {"r²SCAN+rVV10": -2.7, "r²SCAN": -3.5, "PBEsol": -3.0, "LDA": -2.1, "HSE06": -3.7}, "d24_pm_per_V": {"r²SCAN+rVV10": 7.3, "r²SCAN": 7.4, "PBEsol": 8.1, "LDA": 7.7, "HSE06": 6.2}, "d33f_pm_per_V": {"r²SCAN+rVV10": -3.52, "r²SCAN": -3.14, "PBEsol": -3.52, "LDA": -3.86, "HSE06": -2.98}, "C11_C22_C33_GPa": {"r²SCAN+rVV10": [384, 391, 380], "r²SCAN": [361, 389, 382], "PBEsol": [371, 378, 368], "LDA": [408, 397, 380], "HSE06": [357, 399, 393]}, "C23_C13_C12_GPa": {"r²SCAN+rVV10": [128, 115, 152], "r²SCAN": [126, 106, 140], "PBEsol": [127, 115, 149], "LDA": [135, 131, 168], "HSE06": [128, 102, 138]}, "C44_C55_C66_GPa": {"r²SCAN+rVV10": [93, 94, 129], "r²SCAN": [91, 88, 124], "PBEsol": [86, 88, 123], "LDA": [91, 97, 133], "HSE06": [94, 87, 124]}, "Hill_bulk_and_shear_moduli_GPa": {"r²SCAN+rVV10": [216, 113], "r²SCAN": [208, 110], "PBEsol": [211, 106], "LDA": [228, 113], "HSE06": [209, 111]}, "gap_eV": {"r²SCAN+rVV10": 3.65, "r²SCAN": 3.69, "PBEsol": 3.27, "LDA": 3.24, "HSE06": 4.58}, "lattice_constants_A": {"r²SCAN+rVV10": [5.263, 5.048, 5.069], "r²SCAN": [5.279, 5.06, 5.085], "PBEsol": [5.254, 5.042, 5.063], "LDA": [5.209, 5.005, 5.02], "HSE06": [5.268, 5.054, 5.079]}, "what_explains_them_in_r²SCAN+rVV10": {"volume_per_cation_site_A3": 33.67, "density_g_per_cm3": 8.15, "by_element": {"Te": {"coordination": 4.7, "bond_A": 2.067, "bader_charge_e": 2.49, "mean_born_charge_e": 5.55, "shift_against_O_pm_per_MV_per_cm": 0.68, "shift_against_O_pm_per_percent_of_strain": -1.22}, "Hf": {"coordination": 6.8, "bond_A": 2.134, "bader_charge_e": 2.73, "mean_born_charge_e": 5.27, "shift_against_O_pm_per_MV_per_cm": 0.74, "shift_against_O_pm_per_percent_of_strain": -1.02}, "Zr": {"coordination": 6.8, "bond_A": 2.147, "bader_charge_e": 2.69, "mean_born_charge_e": 5.34, "shift_against_O_pm_per_MV_per_cm": 0.78, "shift_against_O_pm_per_percent_of_strain": -1.07}, "O": {"coordination": 3.4, "bond_A": 2.138, "bader_charge_e": -1.35, "mean_born_charge_e": -2.66}}, "largest_shear_stress_that_the_held_shape_leaves_GPa": 0.2, "anions'_mean_polar_shift_A": 0.284, "effective_polar_frequency_per_cm": 305, "ions'_part_of_the_permittivity_33": {"linear": 19.1, "between fields of ±1 MV/cm": 19.1}, "with_the_ions_clamped": {"e33_C_per_m2": 0.65, "C33_GPa": 432}, "ions'_part_of_e33_C_per_m2": {"linear": -1.98, "between strains of ±0.5%": -1.98}}}, "tetragonal (P4₂/nmc)": {"mean_static_permittivity": {"r²SCAN+rVV10": 62.1, "r²SCAN": 86.6, "PBEsol": 64.7, "LDA": 50.4, "HSE06": 30.7}, "static_permittivity's_principal_values": {"r²SCAN+rVV10": [18.5, 80.8, 87.0], "r²SCAN": [18.3, 106.7, 134.7], "PBEsol": [20.4, 85.3, 88.6], "LDA": [22.7, 61.8, 66.7], "HSE06": [19.1, 35.4, 37.6]}, "mean_optical_permittivity": {"r²SCAN+rVV10": 5.0, "r²SCAN": 4.96, "PBEsol": 5.49, "LDA": 5.54, "HSE06": 4.6}, "Hill_bulk_and_shear_moduli_GPa": {"r²SCAN+rVV10": [182, 66]}, "gap_eV": {"r²SCAN+rVV10": 3.87, "r²SCAN": 3.95, "PBEsol": 3.4, "LDA": 3.27, "HSE06": 4.88}, "lattice_constants_A": {"r²SCAN+rVV10": [5.202, 5.077, 5.078], "r²SCAN": [5.231, 5.09, 5.091], "PBEsol": [5.183, 5.068, 5.069], "LDA": [5.113, 5.026, 5.027], "HSE06": [5.224, 5.105, 5.09]}, "share_of_Hf_and_Zr_with_eight_bonds_of_those_that_vacancies_allow": {"r²SCAN+rVV10": 0.97, "r²SCAN": 0.97, "PBEsol": 0.97, "LDA": 1.0, "HSE06": 0.42}, "what_explains_them_in_r²SCAN+rVV10": {"volume_per_cation_site_A3": 33.53, "density_g_per_cm3": 8.184, "by_element": {"Te": {"coordination": 4.7, "bond_A": 2.072, "bader_charge_e": 2.51, "mean_born_charge_e": 5.54, "shift_against_O_pm_per_MV_per_cm": 1.78}, "Hf": {"coordination": 6.5, "bond_A": 2.137, "bader_charge_e": 2.74, "mean_born_charge_e": 5.32, "shift_against_O_pm_per_MV_per_cm": 3.33}, "Zr": {"coordination": 6.6, "bond_A": 2.15, "bader_charge_e": 2.7, "mean_born_charge_e": 5.42, "shift_against_O_pm_per_MV_per_cm": 3.12}, "O": {"coordination": 3.3, "bond_A": 2.142, "bader_charge_e": -1.35, "mean_born_charge_e": -2.69}}, "anions'_mean_tetragonal_shift_along_a_b_c_A": [0.27, 0.01, 0.02], "effective_polar_frequency_per_cm": 176, "ions'_part_of_the_permittivity_33": {"linear": 77.7, "between fields of ±1 MV/cm": 77.5}}}, "monoclinic (P2₁/c)": {"mean_static_permittivity": {"r²SCAN+rVV10": 19.1, "r²SCAN": 19.4, "PBEsol": 20.2, "LDA": 19.2, "HSE06": 18.6}, "static_permittivity's_principal_values": {"r²SCAN+rVV10": [15.8, 20.2, 21.3], "r²SCAN": [16.3, 20.4, 21.7], "PBEsol": [16.7, 21.1, 22.6], "LDA": [15.9, 20.1, 21.6], "HSE06": [15.9, 19.3, 20.7]}, "mean_optical_permittivity": {"r²SCAN+rVV10": 4.8, "r²SCAN": 4.76, "PBEsol": 5.21, "LDA": 5.22, "HSE06": 4.44}, "Hill_bulk_and_shear_moduli_GPa": {"r²SCAN+rVV10": [185, 96]}, "gap_eV": {"r²SCAN+rVV10": 3.53, "r²SCAN": 3.61, "PBEsol": 3.13, "LDA": 3.05, "HSE06": 4.53}, "lattice_constants_A": {"r²SCAN+rVV10": [5.295, 5.122, 5.21], "r²SCAN": [5.328, 5.145, 5.207], "PBEsol": [5.299, 5.123, 5.197], "LDA": [5.246, 5.079, 5.164], "HSE06": [5.326, 5.148, 5.19]}, "what_explains_them_in_r²SCAN+rVV10": {"angles_deg": [90.0, 90.0, 99.2], "volume_per_cation_site_A3": 34.88, "density_g_per_cm3": 7.869, "by_element": {"Te": {"coordination": 4.1, "bond_A": 2.033, "bader_charge_e": 2.5, "mean_born_charge_e": 5.46, "shift_against_O_pm_per_MV_per_cm": 0.77}, "Hf": {"coordination": 6.7, "bond_A": 2.129, "bader_charge_e": 2.72, "mean_born_charge_e": 5.19, "shift_against_O_pm_per_MV_per_cm": 0.51}, "Zr": {"coordination": 6.7, "bond_A": 2.141, "bader_charge_e": 2.69, "mean_born_charge_e": 5.28, "shift_against_O_pm_per_MV_per_cm": 0.56}, "O": {"coordination": 3.4, "bond_A": 2.135, "bader_charge_e": -1.35, "mean_born_charge_e": -2.62}}, "largest_shear_stress_that_the_held_shape_leaves_GPa": 0.3, "effective_polar_frequency_per_cm": 343, "ions'_part_of_the_permittivity_33": {"linear": 15.3, "between fields of ±1 MV/cm": 15.3}}}}, "changes": {"from": "Hf0.5Zr0.5O2, stress-free", "the polar phase's mean static permittivity": {"r²SCAN+rVV10": 0.8, "r²SCAN": 0.8, "PBEsol": 0.9, "LDA": 0.9, "HSE06": 0.6, "methods_agree_on_the_sign": "yes"}, "the polar phase's e33, in C/m²": {"r²SCAN+rVV10": 0.19, "r²SCAN": 0.17, "PBEsol": 0.15, "LDA": 0.15, "HSE06": 0.18, "methods_agree_on_the_sign": "yes"}, "the polar phase's d33 with its plane clamped, in pm/V": {"r²SCAN+rVV10": 0.36, "r²SCAN": 0.34, "PBEsol": 0.3, "LDA": 0.3, "HSE06": 0.34, "methods_agree_on_the_sign": "yes"}, "the tetragonal phase's mean static permittivity": {"r²SCAN+rVV10": 1.9, "r²SCAN": 9.3, "PBEsol": 1.3, "LDA": 4.2, "HSE06": -32.2, "methods_agree_on_the_sign": "no"}, "the monoclinic phase's mean static permittivity": {"r²SCAN+rVV10": 0.6, "r²SCAN": 0.6, "PBEsol": 0.8, "LDA": 0.7, "HSE06": 0.5, "methods_agree_on_the_sign": "yes"}}, "r²SCAN+rVV10_structure_of_the_polar_phase": {"cell_A": [[10.527, 0.0, 0.0], [0.0, 10.095, 0.0], [0.0, 0.0, 10.139]], "fractional_positions": {"Te": "0.9784 0.0080 0.9922", "Hf": "0.9846 0.9892 0.5013; 0.0171 0.7594 0.2486; 0.9846 0.4926 0.4982; 0.0197 0.2646 0.7472; 0.7340 0.7562 0.5007; 0.7345 0.2577 0.4998; 0.5158 0.7568 0.7504; 0.5155 0.7576 0.2501; 0.4834 0.4911 0.0012; 0.4843 0.4906 0.4994; 0.5168 0.2587 0.7492; 0.2668 0.9876 0.2510; 0.2359 0.7585 0.0008; 0.2330 0.7579 0.5006; 0.2373 0.2598 0.9980", "Zr": "0.0168 0.7587 0.7520; 0.9849 0.4901 0.0010; 0.0147 0.2585 0.2525; 0.7608 0.9891 0.7478; 0.7656 0.9843 0.2534; 0.7339 0.7573 0.0031; 0.7665 0.4920 0.7495; 0.7656 0.4918 0.2504; 0.7320 0.2632 0.9993; 0.4842 0.9910 0.0007; 0.4838 0.9899 0.5003; 0.5159 0.2570 0.2508; 0.2665 0.9904 0.7512; 0.2674 0.4927 0.7494; 0.2655 0.4915 0.2508; 0.2344 0.2561 0.4989", "O": "0.8633 0.8569 0.8740; 0.8835 0.8554 0.6263; 0.8680 0.8548 0.3812; 0.8694 0.8369 0.1367; 0.9348 0.5889 0.8185; 0.8177 0.5888 0.5668; 0.9353 0.5881 0.3176; 0.8132 0.5819 0.0637; 0.8684 0.3531 0.8726; 0.8857 0.3556 0.6229; 0.8663 0.3543 0.3755; 0.8819 0.3527 0.1256; 0.9355 0.0919 0.8220; 0.8177 0.0898 0.5697; 0.9354 0.0862 0.3165; 0.8143 0.0864 0.0643; 0.6148 0.8928 0.8743; 0.6330 0.8911 0.6246; 0.6168 0.8911 0.3759; 0.6302 0.8957 0.1256; 0.6837 0.6601 0.8164; 0.5671 0.6576 0.5700; 0.6844 0.6603 0.3204; 0.5661 0.6584 0.0717; 0.6161 0.3942 0.8754; 0.6346 0.3921 0.6246; 0.6167 0.3928 0.3762; 0.6312 0.3953 0.1254; 0.6841 0.1603 0.8182; 0.5676 0.1582 0.5703; 0.6852 0.1585 0.3201; 0.5669 0.1608 0.0687; 0.3687 0.8531 0.8753; 0.3834 0.8529 0.6251; 0.3663 0.8519 0.3747; 0.3869 0.8549 0.1250; 0.4354 0.5890 0.8210; 0.3180 0.5892 0.5683; 0.4357 0.5883 0.3195; 0.3173 0.5892 0.0696; 0.3682 0.3548 0.8742; 0.3858 0.3542 0.6239; 0.3665 0.3550 0.3745; 0.3840 0.3540 0.1232; 0.4342 0.0904 0.8177; 0.3160 0.0872 0.5663; 0.4350 0.0868 0.3181; 0.3121 0.0884 0.0684; 0.1232 0.8935 0.8731; 0.1329 0.8942 0.6241; 0.1166 0.8941 0.3775; 0.1459 0.8792 0.1354; 0.1851 0.6593 0.8202; 0.0676 0.6586 0.5708; 0.1829 0.6569 0.3243; 0.0660 0.6583 0.0691; 0.1185 0.3952 0.8737; 0.1339 0.3940 0.6240; 0.1154 0.3926 0.3757; 0.1352 0.3919 0.1250; 0.1844 0.1622 0.8169; 0.0658 0.1592 0.5700; 0.1835 0.1583 0.3158; 0.0612 0.1721 0.0570"}}, "notes_on_the_results": {"doubts": ["In HSE06 the tetragonal cell has distorted with the cell's own period, and only 42% of the Hf and Zr that could have eight bonds keep them. That can halve its permittivity. The other methods are in a less distorted form.", "The methods disagree widely on the tetragonal phase's mean static permittivity: from 30.7 to 86.6."]}, "run_times": ["one phase's search with PET-MAD, and its r²SCAN+rVV10 relaxations in our DFT code, 6 runs (96 atoms): 180 to 661 s each on 8 vCPUs (AMD EPYC).", "r²SCAN+rVV10 relaxations and responses to fields and strains, for 3 phases, in our DFT code (96 atoms): 4,467 s on 16 vCPUs (AMD EPYC).", "the phases relaxed again in r²SCAN, in our DFT code, with steps from PET-MAD (96 atoms): 274 s on 8 vCPUs (AMD EPYC).", "r²SCAN relaxations and responses to fields and strains, for 3 phases, in our DFT code (96 atoms): 2,473 s on 16 vCPUs (AMD EPYC).", "the phases relaxed again in PBEsol, in our DFT code, with steps from PET-MAD (96 atoms): 200 s on 8 vCPUs (AMD EPYC).", "PBEsol relaxations and responses to fields and strains, for 3 phases, in our DFT code (96 atoms): 1,662 s on 16 vCPUs (AMD EPYC).", "the phases relaxed again in LDA, in our DFT code, with steps from PET-MAD (96 atoms): 261 s on 8 vCPUs (AMD EPYC).", "LDA relaxations and responses to fields and strains, for 3 phases, in our DFT code (96 atoms): 1,496 s on 16 vCPUs (AMD EPYC).", "HSE06 relaxations and responses to fields and strains, for 3 phases, in our DFT code (96 atoms): 524 s on one H200."]}